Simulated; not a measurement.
{"formula": "MgInVS4", "space_group": "Imma", "property": "orbital make-up of the electronic states", "method": {"name": "r²SCAN, with Löwdin's projections of the states", "program": "our DFT code", "known_error": "In our tests on 61 crystals, our DFT code and VASP agreed within 0.05 eV on a centre and 1 point on a share nine times in ten, but another choice of orbitals often changes a share by 10 to 60% of itself, and typically moves a centre by 0.1 eV, or by 0.3 for an early metal's d and 0.7 for a metal's p."}, "notes": ["Our DFT code projects the states on free atoms' orbitals, made orthogonal by Löwdin's method, and our own script averages over energy, so counts and shares are approximate.", "A shell's centre is the mean energy of the middle 80% of its filled states, over all its element's atoms, and its marks are the means around their 10% and 90% points. Its count includes its share of the bonds, so a formally empty shell has one too.", "Energies are from the valence-band top, and states are counted down to −17 eV. A shell may have gaps between its marks, so its centre is a mean and needn't be a level. Weight in a distant band can pull a mark far out, and the centre too.", "The shares of the highest filled and the lowest empty state are means over any states that are degenerate with them. Those within 0.3 eV can differ, since a flatter band nearby can outweigh that state.", "The rest of the states lies in shells that aren't named, such as most elements' outer s, or in no orbital, as between the atoms. Most metals' empty p shells aren't projected on, so their neighbours' counts and shares take in part of that weight.", "These states are calculated without spin–orbit coupling, which would split In 5p.", "The remaining notes are on the crystal's structure and ground state.", "r²SCAN can choose the wrong magnetic order, or give one to a crystal that really has none."], "caution": "The crystal's structure or ground state is in some doubt; see the notes after the results.", "values": {"filled_shells": {"In 5s": {"electrons_per_atom": 0.9, "centre_eV": -6.51, "lower_mark_eV": -13.3, "upper_mark_eV": -3.3}, "In 5p": {"electrons_per_atom": 1.6, "centre_eV": null, "lower_mark_eV": null, "upper_mark_eV": -2.0}, "V 3d": {"electrons_per_atom": 3.5, "centre_eV": -1.68, "lower_mark_eV": -4.8, "upper_mark_eV": -0.2}, "S 3p": {"electrons_per_atom": 4.9, "centre_eV": -2.68, "lower_mark_eV": -4.8, "upper_mark_eV": -1.0}}, "shares_within_0.3_eV_of_the_valence_band_top_percent": {"V 3d": 67, "S 3p": 29, "In 5p": 1, "In 5s": 1, "the rest": 2}, "shares_within_0.3_eV_of_the_conduction_band_bottom_percent": {"V 3d": 79, "S 3p": 14, "In 5s": 3, "In 5p": 1, "the rest": 3}, "shares_of_the_highest_filled_state_percent": {"V 3d": 59, "S 3p": 38, "In 5p": 1, "the rest": 2}, "shares_of_the_lowest_empty_state_percent": {"V 3d": 76, "S 3p": 14, "In 5s": 6, "the rest": 4}}, "structure": {"cell": {"a": 7.277, "b": 7.46, "c": 10.784}, "sites": [["Mg", "4e", 0, 0.25, 0.6242], ["In", "4a", 0, 0, 0], ["V", "4c", 0.25, 0.25, 0.25], ["S", "8h", 0, 0.024, 0.246], ["S", "8i", 0.2435, 0.25, 0.0197]], "relaxed_in": "r²SCAN", "starting_structure": "a calculated one from the Alexandria database"}, "ground_state": {"method": "r²SCAN", "program": "our DFT code", "energy_above_hull_meV_per_atom": 50, "magnetic_order": "antiferromagnetic"}, "notes_on_the_results": {"notes": ["Part of In 5p lies far down, among the s bands, which pull its lower mark down to −13.0 eV, and can pull its centre too, which comes out at −6.90 eV, so neither is given as a value.", "The remaining notes are on the crystal's structure and ground state.", "The crystal's relaxation began in space group Imm2 with 14 atoms in the primitive cell, and ended within 0.03 Å of the higher symmetry of space group Imma.", "In its magnetic order, a distortion strains the crystal by up to 0.4% and shifts atoms by up to 0.02 Å, which is averaged out in the structure that is given.", "Without a U, the gap in r²SCAN of a compound with moments on an open d shell can be several times too narrow."]}, "run_times": {"this_property": ["Our DFT code, r²SCAN single point with density of states (28 atoms, 5×5×5 k-mesh, 9×9×9 k-mesh for the density of states, spin-polarised): 11 min on 16 vCPUs (AMD EPYC)."]}}